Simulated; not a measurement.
{"formula": "Co4NiPt", "space_group": "Pmmm", "property": "optical response and colour of a metal", "method": {"name": "r²SCAN", "program": "dft", "known_error": "In our tests on 21 metals, its reflectance near 633 nm missed the measured one by 4 percentage points in the median, but by 19 to 28 in copper, TiN and AuAl₂, and in an earlier test by 38 in VN."}, "notes": ["The spectrum is that of independent particles, without local fields or spin–orbit coupling. The free electrons' damping isn't calculated, but taken as 0.1 eV. The transitions between bands are smeared by 0.1 eV, and their lifetimes, which would smooth peaks and dips, are left out.", "A reflectance is a flat surface's at normal incidence, and the colour is that of its mirror reflection in daylight. They and ε are means over polarisations. The film is free-standing and has that mean ε, and the sunlight is AM1.5G. The sphere is far smaller than the wavelength, and a value for a range is a mean over photon energy.", "These are the figures of the magnetic order that is given, and can change much with that order. The plasma energy and colour can be far off if the moments are false.", "The lowest plasmon is taken as the first energy at which ε₁ rises through zero with an ε₂ under 2, or under 5 if that zero is sharp.", "The remaining notes are on the crystal's structure and ground state.", "r²SCAN puts the magnetic metals Cr, Fe and Co too low in energy beside many of their compounds, so one that has been made can seem unstable, most of all where that element is among its competing phases.", "r²SCAN can give a metal moments that are too large, or that the real one lacks, and can choose the wrong order."], "values": {"unscreened_plasma_energy_of_free_electrons_eV": 6.33, "least_unscreened_plasma_energy_over_polarisations_eV": 6.04, "polarisation_of_plasmon_and_onset": "along a", "lowest_plasmon_eV": null, "interband_onset_eV": null, "reflectance_percent": {"450 nm": 62, "550 nm": 65, "633 nm": 66, "650 nm": 67}, "permittivity_at_633_nm": {"ε1": -11, "ε2": 22}, "interband_ε2": {"0.5 eV": 104, "0.75 eV": 64, "1 eV": 46, "1.25 eV": 35, "1.5 eV": 28, "2 eV": 21, "3 eV": 15, "5 eV": 5.0}, "plasmonic_quality_−ε1/ε2_at_633_nm": 0.51, "colour_CIELAB": {"L*": 84, "a*": 0, "b*": 2, "C*": 2}, "sunlight_absorbed_by_an_opaque_piece_percent": 28, "daylight_through_a_10_nm_film_percent": 19, "width_of_hyperbolic_range_eV": 0.0, "absorption_of_a_small_sphere_in_water_um2_per_um3": {"400 to 700 nm": 13, "700 to 1350 nm": 3.2}, "mean_interband_ε2_from_800_to_2500_nm": 51}, "structure": {"cell": {"a": 2.576, "b": 3.504, "c": 7.73}, "sites": [["Co", "2q", 0, 0, 0.3124], ["Co", "2t", 0.5, 0.5, 0.1589], ["Ni", "1a", 0, 0, 0], ["Pt", "1h", 0.5, 0.5, 0.5]], "relaxed_in": "r²SCAN", "starting_structure": "a calculated one from the Alexandria database"}, "ground_state": {"method": "r²SCAN", "program": "dft", "energy_above_hull_meV_per_atom": 84, "magnetic_order": "ferromagnetic"}, "notes_on_the_results": {"notes": ["The free electrons' plasma energy is 6.33 eV (6.7 along a, 6.2 along b and 6.0 along c). The plasmon is given for light polarised along a, where the crystal conducts best. That polarisation's ε₁ first rises through zero at 10.30 eV, but with an ε₂ of 2.5 that is too damped to count as a plasmon. With such a loss a zero counts only if its width is under a fifth of its energy, and this one's width is more than that energy. That polarisation has no plasmon up to 24 eV.", "For light polarised along a, the ε₂ of the transitions between bands is already over 1 at 0.3 eV, the lowest energy that is looked at, so no onset is given.", "The absorption of a small sphere of it in water has no strong, clear peak between 0.5 and 5 eV, but rises to 107 μm² per μm³ by 5 eV. The sphere's plasmon needs ε₁ near −3.5 and a small ε₂."]}, "run_times": {"this_property": ["r²SCAN single point with independent-particle optics (6 atoms, 1,232 k-points, 308-point k-mesh for the optics, 114 bands, k·p interpolation between the k-points, spin-polarised): 1.9 min on 4 vCPUs (AMD EPYC)."]}}